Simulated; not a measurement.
{"formula": "Na2ZrSe3", "space_group": "C2/m", "property": "elastic stiffness", "method": {"name": "r²SCAN, from the stresses under strains of about 1% with the atoms relaxed, at 0 K", "program": "dft", "known_error": "In our tests of r²SCAN on semiconductors and insulators without moments, the bulk modulus was typically 6% from the measured one (167 crystals), and the shear modulus 4%, mostly too high (57)."}, "notes": ["The constants are the independent ones, in Voigt's notation, with x along a and y in the plane of a and b.", "The first three moduli are a polycrystal's, as Hill's means of Reuss's and Voigt's bounds, and they give the sound speeds and the Debye temperature. The hydrostatic bulk modulus is a single crystal's, in the limit of zero pressure. The minimum conductivity is Cahill's estimate of what vibrations alone would carry in the same solid fully disordered, at high temperature, and isn't the crystal's.", "An elastically stable crystal can still have unstable vibrations.", "The remaining notes are on the crystal's structure and ground state.", "The gap in r²SCAN is typically 20 to 30% too narrow, by our tests."], "structure": {"cell": {"a": 6.955, "b": 12.061, "c": 7.247, "beta": 108.88}, "sites": [["Na", "2a", 0, 0, 0], ["Na", "2d", 0, 0.5, 0.5], ["Na", "4g", 0, 0.3425, 0], ["Zr", "4h", 0, 0.1686, 0.5], ["Se", "4i", 0.2157, 0, 0.7238], ["Se", "8j", 0.244, 0.1801, 0.2747]], "relaxed_in": "r²SCAN", "starting_structure": "a measured one from the Crystallography Open Database"}, "values": {"bulk_modulus_GPa": 39.2, "shear_modulus_GPa": 25.9, "young_modulus_GPa": 63.7, "poisson_ratio": 0.23, "elastically_stable": true, "elastic_constants_GPa": {"C11": 83.7, "C12": 23.5, "C13": 19.5, "C22": 83.9, "C23": 20.1, "C33": 62.9, "C44": 23.6, "C55": 23.5, "C66": 29.9, "C15": -3.5, "C25": 5.8, "C35": 0.9, "C46": 5.6}, "density_g_per_cm3": 4.32, "hydrostatic_bulk_modulus_GPa": 38.7, "bulk_modulus_bounds_GPa": [38.7, 39.6], "shear_modulus_bounds_GPa": [25.3, 26.6], "universal_anisotropy_index": 0.27, "bulk_over_shear_modulus": 1.51, "young_moduli_along_x_y_z_GPa": [72.7, 71.9, 55.6], "linear_compressibilities_along_x_y_z_per_TPa": [7.22, 7.26, 11.4], "longitudinal_sound_speed_km_per_s": 4.13, "transverse_sound_speed_km_per_s": 2.45, "mean_sound_speed_km_per_s": 2.71, "debye_temperature_K": 280, "minimum_lattice_thermal_conductivity_W_per_m_K": 0.6}, "ground_state": {"method": "r²SCAN", "program": "dft", "energy_above_hull_meV_per_atom": 0, "magnetic_order": "none"}, "run_times": {"this_property": ["r²SCAN relaxation in a fixed cell for the elastic constants, 9 runs (12 atoms, 80 k-points): from 12 s (3 steps) to 34 s (5 steps) on 16 vCPUs (AMD EPYC), summing to 3.2 min."]}}